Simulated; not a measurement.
{"formula": "Hf3RhZn2", "space_group": "P4/mmm", "property": "relaxed structure and formation energy", "method": {"name": "r²SCAN", "program": "dft", "known_error": "On alloys and other crystals with few anions or none in our tests, it missed measured formation enthalpies by 0.05 eV per atom and volumes by 1.5% on average. Its competing phases and elements may have used any of our builds. Put on one zero, their energies agreed within 0.13 meV per atom in nine of ten, but about one magnetic run in fifty ended in another state."}, "notes": ["A learned potential took the relaxation's first steps, and DFT finished it. No distortion of lower symmetry was looked for, except any that an order of spins or orbitals brings, so the crystal may be unstable against one.", "The values with spin–orbit coupling rest on a further run, with no atom moved. All the others leave it out.", "The hull is built from a list of measured and predicted phases of these elements, in the same method. Most of those were relaxed by a learned potential and then loosely by DFT, which in a few left the potential's cell as it was.", "In our tests the cohesive energies of 22 transition metals missed by 0.4 eV per atom on average, and a compound carries its elements' errors in proportion.", "The states at the Fermi level are averaged over about 0.1 eV.", "A label such as Hf1 counts that element's sites, in the structure's order.", "The formation energy is relative to hcp Hf, fcc Rh and hcp Zn.", "Our list of phases has no other structure of this formula, so none was compared."], "values": {"formation_energy_eV_per_atom": -0.448, "energy_above_hull_meV_per_atom": 31, "cohesive_energy_eV_per_atom": 5.03, "band_gap_eV": 0.0, "states_at_fermi_level_per_eV_per_atom": 0.39, "unenhanced_sommerfeld_coefficient_mJ_per_K2_per_mol_of_atoms": 0.92, "density_g_per_cm3": 12.16, "volume_Å3_per_atom": 17.51, "magnetic_order": "none", "formation_energy_with_spin_orbit_eV_per_atom": -0.451, "band_gap_with_spin_orbit_eV": 0.0, "states_at_fermi_level_with_spin_orbit_per_eV_per_atom": 0.39, "dimensions_of_bonding": 3, "is_polar": false, "nearest_neighbours_Å": {"Hf–Rh": 2.81, "Hf–Zn": 2.84}, "neighbours": {"Hf1": "8 Zn at 2.84 Å and 6 Hf (2 at 3.24 and 4 at 3.31 Å)", "Hf2": "4 Rh at 2.81 Å, 4 Zn at 2.85 Å and 6 Hf (1 at 3.12, 1 at 3.24 and 4 at 3.31 Å)", "Rh": "8 Hf at 2.81 Å, 2 Zn at 3.18 Å and 4 Rh at 3.31 Å", "Zn": "8 Hf (4 at 2.84 and 4 at 2.85 Å), 1 Rh at 3.18 Å and 5 Zn (1 at 3.22 and 4 at 3.31 Å)"}, "lowest_mixture_of_other_formulas": [{"formula": "Hf6Zn7", "space_group": "R-3m", "share_of_atoms": 0.542, "formation_energy_eV_per_atom": -0.256, "structure_is_from": "OQMD"}, {"formula": "HfRh", "space_group": "Cmcm", "share_of_atoms": 0.333, "formation_energy_eV_per_atom": -0.946, "structure_is_by_analogy": true}, {"formula": "Hf2Zn", "space_group": "I4/mmm", "share_of_atoms": 0.125, "formation_energy_eV_per_atom": -0.202, "structure_is_from": "the Materials Project"}], "energy_above_that_mixture_meV_per_atom": 31}, "structure": {"cell": {"a": 3.309, "c": 9.591}, "sites": [["Hf", "1a", 0, 0, 0], ["Hf", "2g", 0, 0, 0.3373], ["Rh", "1d", 0.5, 0.5, 0.5], ["Zn", "2h", 0.5, 0.5, 0.1681]], "relaxed_in": "r²SCAN", "before_relaxation": {"source": "a calculated one from the Alexandria database", "space_group": "P4/mmm", "cell": {"a": 3.331, "c": 9.635}, "sites": [["Hf", "1a", 0, 0, 0], ["Hf", "2g", 0, 0, 0.3377], ["Rh", "1d", 0.5, 0.5, 0.5], ["Zn", "2h", 0.5, 0.5, 0.1682]]}}, "notes_on_the_results": {"notes": ["No lower state came from starting with parallel or opposed spins."]}, "run_times": {"relaxation_and_ground_state": ["The learned potential PET-MAD, first guess at the structure, which DFT may not use (6 atoms): 10 s on 4 vCPUs (Intel Xeon).", "r²SCAN single point, 10 runs: from 4 s (6 atoms, 288 k-points, light settings) to 26 s (12 atoms, 144 k-points, spin-polarised, light settings) on 4 vCPUs (AMD EPYC), summing to 2.2 min.", "r²SCAN relaxation (6 atoms, 384 k-points, 5 steps): 9 s on 4 vCPUs (AMD EPYC).", "r²SCAN single point with band energies (6 atoms, 432 k-points, bands at 205 k-points): 14 s on 4 vCPUs (AMD EPYC).", "r²SCAN single point with density of states (6 atoms, 243 k-points, 1,944-point k-mesh for the density of states): 19 s on 4 vCPUs (AMD EPYC).", "r²SCAN+SOC single point with density of states (6 atoms, 243 k-points, 1,944-point k-mesh for the density of states): 18 s on 16 vCPUs (AMD EPYC).", "Together these used 17 vCPU-minutes."]}}